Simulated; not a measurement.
{"formula": "Ba5Nb4O15", "space_group": "P-3m1", "property": "the electronic and static permittivities, Born charges and optical vibrations at Γ", "method": {"name": "the dielectric response, starting from the crystal as relaxed in r²SCAN0", "program": "our DFT code", "run_in": "r²SCAN0", "as_run": ["Our DFT code calculated the response to a field and the vibrations at Γ by perturbation theory in r²SCAN0, for the relaxed crystal. The force constants come from a coarser k-mesh than usual, and are corrected by the change that r²SCAN shows between the two."], "by_quantity": ["birefringence: r²SCAN0, of the electrons alone, at long wavelengths; in size", "refractive index: r²SCAN0, of the electrons alone, at long wavelengths"], "in_general": "Perturbation theory gives the electronic permittivity and, except in most magnets, the Born charges. Where it can't take the ground state's functional, another stands in. Harmonic vibrations give the ions' part. Against measurements, r²SCAN's electronic permittivity was typically 5% off (HSE06's 2%), at worst 31% high or 66% low, and the top frequency 3%. Across 120 crystals, r²SCAN's static permittivity was typically 4% off below 20, and 21% above. Our DFT code gives the electrons' response and force constants. A repeat uses VASP. Our own scripts take slopes where runs give only forces or Berry phases, impose symmetry and sum rules, find the modes, and apply Gonze and Lee's formulas."}, "notes": ["Our DFT code calculated the response to a field and the vibrations at Γ by perturbation theory in r²SCAN0, for the relaxed crystal. The force constants come from a coarser k-mesh than usual, and are corrected by the change that r²SCAN shows between the two."], "values": {"electronic_permittivity": 4.17, "static_permittivity": 64.8, "refractive_index": 2.041, "birefringence": 0.113, "lowest_optical_vibration_at_Γ_in_cm⁻¹": 69, "highest_vibration_at_Γ_without_the_longitudinal_shift_in_cm⁻¹": 890, "highest_vibration_at_Γ_with_the_longitudinal_shift_in_cm⁻¹": 896}, "structure": {"cell": {"a": 5.778, "c": 11.765}, "sites": [["Ba", "1a", 0, 0, 0], ["Ba", "2d", "1/3", "2/3", 0.2081], ["Ba", "2d", "1/3", "2/3", 0.5702], ["Nb", "2c", 0, 0, 0.3163], ["Nb", "2d", "1/3", "2/3", 0.895], ["O", "3e", 0.5, 0, 0], ["O", "6i", 0.1628, 0.8372, 0.3861], ["O", "6i", 0.1701, 0.8299, 0.8088]], "relaxed_in": "r²SCAN0", "starting_structure": "a measured one from the Crystallography Open Database"}, "notes_on_the_results": {"notes": ["Electronic permittivity ε∞, with the ions held: 4.32 in the plane of a and b and 3.86 along c, with a mean of 4.17. Well below the gap and above the vibrations, the mean gives a refractive index of 2.041, and the birefringence is 0.113, with the lower index for a field along c.", "Born charges in e, as means over directions, with their range over an element's sites: Ba +2.61 to +3.05, Nb +5.82 to +7.13, O −2.95 to −2.42.", "Static permittivity, with the ions free and the cell held: 86.9 in the plane of a and b and 20.6 along c, with a mean of 64.8. Of the 60.7 that the ions add to the mean, 19.3 comes from the vibration at 117 cm⁻¹ (kinetic energy 58% Ba and 40% O), 16.6 from that at 69 cm⁻¹ (73% Ba and 19% O) and 12.9 from that at 113 cm⁻¹ (54% Ba and 38% O). The polar vibrations' mean frequency, weighted by what each adds and taken over inverse squares, is 97 cm⁻¹.", "Optical vibrations at Γ, without the longitudinal shift, run from 69 to 890 cm⁻¹, and number 69. The lowest one's kinetic energy is 73% Ba and 19% O, and the highest one's 95% O. With the field that a long polar wave brings, the highest frequency in any direction is 896 cm⁻¹."]}, "run_times": {"this_calculation": ["Our DFT code, r²SCAN0 DFPT Γ-point phonons with their ground state (24 atoms, 18 k-points): 17 min on 32 vCPUs (AMD EPYC).", "Our DFT code, r²SCAN DFPT Γ-point phonons with their ground state, 2 runs (24 atoms): 2.9 min (18 k-points) and 9.1 min (36 k-points) on 16 vCPUs.", "Our DFT code, r²SCAN0 single point (24 atoms, 9 k-points): 24 s on 16 vCPUs (AMD EPYC).", "Our DFT code, r²SCAN0 DFPT permittivity and Born charges with their ground state (24 atoms, 9 k-points): 3.5 min on 16 vCPUs (AMD EPYC).", "Our DFT code, r²SCAN0 DFPT permittivity and Born charges with their ground state (24 atoms, 36 k-points): 6.9 min on 32 vCPUs (AMD EPYC).", "Our DFT code, r²SCAN DFPT permittivity and Born charges with their ground state (24 atoms, 9 k-points): 68 s on 4 vCPUs (AMD EPYC).", "Our DFT code, r²SCAN DFPT permittivity and Born charges with their ground state (24 atoms, 36 k-points, 48-point k-mesh for the field's response in a reduced basis): 2.3 min on 16 vCPUs (AMD EPYC).", "Together these used 18 vCPU-hours."]}}